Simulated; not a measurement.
{"formula": "Ca2InGa2", "space_group": "C2/m", "property": "orbital make-up of the electronic states", "method": {"name": "r²SCAN, with Löwdin's projections of the states", "program": "our DFT code", "known_error": "In our tests on 61 crystals, our DFT code and VASP agreed within 0.05 eV on a centre and 1 point on a share nine times in ten, but another choice of orbitals often changes a share by 10 to 60% of itself, and typically moves a centre by 0.1 eV, or by 0.3 for an early metal's d and 0.7 for a metal's p."}, "notes": ["Our DFT code projects the states on free atoms' orbitals, made orthogonal by Löwdin's method, and our own script averages over energy, so counts and shares are approximate.", "A shell's centre is the mean energy of the middle 80% of its filled states, over all its element's atoms, and its marks are the means around their 10% and 90% points. Its count includes its share of the bonds, so a formally empty shell has one too.", "Energies are from the Fermi level, and states are counted down to −17 eV. A shell may have gaps between its marks, so its centre is a mean and needn't be a level. Weight in a distant band can pull a mark far out, and the centre too.", "Densities of states are of both spins, and are converged to about 5%, except beside narrow peaks and in dips. Those at the Fermi level are averaged over about 0.1 eV, so beside a steep edge they take in its tail.", "The rest of the states lies in shells that aren't named, such as most elements' outer s, or in no orbital, as between the atoms. Most metals' empty p shells aren't projected on, so their neighbours' counts and shares take in part of that weight.", "The empty d shell of Ca is projected on for the shares, and not for the counts.", "The d shell of Ca is wide enough to take in part of the neighbours' states, so its weight at the Fermi level can be too high.", "These states are calculated without spin–orbit coupling, which would split In 5p."], "structure": {"cell": {"a": 11.245, "b": 4.56, "c": 11.005, "beta": 117.96}, "sites": [["Ca", "4i", 0.0018, 0, 0.3221], ["Ca", "4i", 0.1852, 0, 0.1017], ["In", "4i", 0.2809, 0, 0.6529], ["Ga", "4i", 0.3708, 0, 0.4449], ["Ga", "4i", 0.4749, 0, 0.104]], "relaxed_in": "r²SCAN", "starting_structure": "a calculated one from the Alexandria database"}, "values": {"filled_shells": {"In 5s": {"electrons_per_atom": 1.1, "centre_eV": -5.94, "lower_mark_eV": -8.8, "upper_mark_eV": -2.4}, "In 5p": {"electrons_per_atom": 2.4, "centre_eV": -2.82, "lower_mark_eV": -7.2, "upper_mark_eV": -0.6}, "Ga 4s": {"electrons_per_atom": 1.3, "centre_eV": -6.1, "lower_mark_eV": -8.4, "upper_mark_eV": -2.4}, "Ga 4p": {"electrons_per_atom": 2.8, "centre_eV": -2.03, "lower_mark_eV": -5.9, "upper_mark_eV": -0.3}}, "states_at_the_fermi_level_per_eV_per_atom": 0.36, "mean_states_per_eV_per_atom_in_ranges_from_the_fermi_level": {"−1.5 to 0 eV": 0.53, "−0.3 to 0 eV": 0.49, "0 to 0.3 eV": 0.3, "0 to 1.5 eV": 0.45}, "shares_at_the_fermi_level_percent": {"Ga 4p": 48, "Ca 3d": 33, "In 5p": 11, "Ga 4s": 2, "In 5s": 1, "the rest": 4}, "states_at_the_fermi_level_per_eV_per_atom_of_its_element": {"Ca 3d": 0.3, "In 5s": 0.017, "In 5p": 0.21, "Ga 4s": 0.02, "Ga 4p": 0.44}}, "ground_state": {"method": "r²SCAN", "program": "our DFT code", "energy_above_hull_meV_per_atom": 47, "magnetic_order": "none"}, "notes_on_the_results": {"notes": ["Within 1.5 eV of the Fermi level the density of states, per eV and atom and averaged over about 0.1 eV, is highest (0.63) at +1.35 eV. Within 1.5 eV of the Fermi level it is lowest (0.23) at +0.40 eV."]}, "run_times": {"this_property": ["Our DFT code, r²SCAN single point with density of states, 2 runs (10 atoms, 9×9×9 k-mesh, 16×16×16 k-mesh for the density of states): 92 s to 2.3 min each on 16 vCPUs (AMD EPYC).", "Of these, the runs added for the analysis of the shells (methods run: r²SCAN) used 25 vCPU-minutes.", "Of these, the runs added for the analysis of the Fermi level (methods run: r²SCAN) used 37 vCPU-minutes.", "A calculation may also rest on runs that weren't added for it."]}}